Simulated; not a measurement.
{"formula": "La6RuSe5", "space_group": "C2/m", "property": "magnetic moments under pressure", "method": {"name": "r²SCAN+rVV10, from cells of slightly less and more volume with the shape and atoms relaxed, at 0 K", "program": "dft", "known_error": "In our tests of r²SCAN on three strongly magnetic metals, the net moment's fall with pressure was within 12% of the measured one in two of them, but three times too small in YFe₂, and in 29 crystals whose d ln m/d ln V was 1 or more, another meta-GGA found no magnetic order in half, and typically differed by a factor of two in the rest."}, "caution": "Some of these results are doubtful; see the notes after them.", "values": {"log_moment_slope_with_log_volume": null, "hydrostatic_bulk_modulus_GPa": 54.2}, "structure": {"cell": {"a": 7.495, "b": 12.927, "c": 7.444, "beta": 109.55}, "sites": [["La", "4i", 0.233, 0, 0.7601], ["La", "8j", 0.235, 0.1566, 0.2366], ["Ru", "2a", 0, 0, 0], ["Se", "2d", 0, 0.5, 0.5], ["Se", "4g", 0, 0.3343, 0], ["Se", "4h", 0, 0.1749, 0.5]], "relaxed_in": "r²SCAN+rVV10", "starting_structure": "a calculated one from the Alexandria database"}, "ground_state": {"method": "r²SCAN+rVV10", "program": "dft", "energy_above_hull_meV_per_atom": 10, "magnetic_order": "ferromagnetic", "kind_of_order_is_decided_in_this_method": false}, "notes_on_the_results": {"notes": ["With 2% less and more volume (steps of 0.02 in ln V), and the shape and atoms relaxed, in the same magnetic order, the pressure changes by +1.08 and −1.09 GPa, which is a bulk modulus of 54.2 GPa. Each 1% of volume changes a by 0.33%, b by 0.29% and c by 0.42%, and the angles too.", "The moments are lost when squeezed, so no slope is given. From the squeezed cell to the stretched one, the integral of the spin density's size is 0.000, 0.135 and 0.177 μB per atom.", "Its elastic constants didn't settle whether the structure is mechanically stable, and these results are for it with its symmetry kept.", "The remaining notes are on the crystal's structure and ground state.", "The magnetic order is undecided, since the lowest states are too close to rank with confidence. DFT often gives a metal weak moments that the real one lacks, so this one's may not be real."]}, "run_times": {"this_property": ["r²SCAN+rVV10 relaxation in a fixed cell, 11 runs (12 atoms, 288 k-points, spin-polarised): from 2.4 min (3 steps) to 7.0 min (4 steps) on 16 vCPUs (Intel Xeon), summing to 51 min."]}}